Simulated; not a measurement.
{"material": "amorphous Zn₅₇In₂₉Ga₁₄ oxide", "nominal_atomic_percent": {"Ga": 6.32, "In": 13.09, "O": 54.85, "Zn": 25.73}, "how_its_cells_were_made": "The learned potential PET-MAD-S 1.6 cooled 6 melts of about 101 atoms (starting temperature 2900 to 3300 K) at 63 to 72 K/ps, with its pressure corrected to DFT's, to 45% of their starting temperature, and then to 300 K in a few ps. VASP, in r²SCAN+rVV10 without spin, then relaxed each glass's atoms and volume at 0 K. Springs kept the hot anions from pairing. So fast a quench leaves more disorder than a real glass has, and the composition may really crystallise or unmix.", "cell": "Number 3 of 6. One cell's values scatter about the glass's.", "atoms_in_the_cell": {"Ga": 6, "In": 12, "O": 52, "Zn": 25}, "structure": {"method": "A learned potential's quench, last relaxed in r²SCAN+rVV10 by our DFT code.", "cubic_cell_side_angstrom": 10.617, "positions_angstrom": {"Ga": [[10.25, 9.49, 4.08], [9.68, 1.91, 3.4], [10.25, 5.68, 9.11], [3.58, 0.83, 3.89], [8.65, 8.27, 9.08], [2.4, 6.32, 5.14]], "In": [[7.02, 0.21, 3.27], [6.27, 0.31, 9.7], [3.04, 9.11, 6.21], [10.26, 4.16, 5.97], [1.06, 0.99, 6.0], [0.57, 9.89, 8.91], [3.34, 3.26, 6.47], [6.53, 3.03, 7.57], [2.32, 8.69, 2.72], [5.25, 5.3, 9.45], [10.07, 5.61, 3.24], [10.6, 3.5, 0.8]], "O": [[7.3, 1.06, 0.76], [6.14, 9.07, 2.64], [10.25, 0.85, 7.8], [0.8, 5.13, 1.74], [9.42, 8.29, 5.16], [8.52, 2.94, 6.52], [5.04, 1.51, 2.88], [2.01, 9.83, 10.36], [7.53, 7.77, 7.54], [4.32, 1.51, 10.08], [1.31, 6.23, 9.54], [9.82, 5.72, 7.3], [6.26, 7.24, 5.1], [8.63, 4.08, 1.42], [8.97, 6.67, 9.99], [7.24, 10.5, 5.41], [10.17, 8.41, 8.02], [5.83, 3.4, 5.36], [1.46, 9.76, 4.8], [2.63, 1.96, 4.9], [2.1, 7.3, 6.74], [7.08, 0.99, 7.94], [0.65, 5.91, 4.94], [9.97, 0.74, 4.82], [8.41, 5.32, 4.87], [7.83, 2.13, 3.38], [3.57, 5.01, 5.4], [3.78, 4.74, 0.44], [6.15, 6.44, 0.48], [10.32, 3.52, 3.95], [1.5, 2.34, 10.29], [10.45, 1.55, 1.71], [3.27, 7.38, 1.38], [9.96, 3.89, 9.47], [1.18, 3.03, 6.88], [6.24, 5.18, 7.43], [4.88, 9.69, 0.21], [0.36, 8.24, 2.75], [4.61, 1.84, 7.26], [6.44, 3.57, 9.64], [2.76, 0.12, 2.34], [8.58, 6.81, 2.33], [4.7, 9.6, 7.6], [7.07, 8.96, 9.76], [3.52, 4.34, 8.33], [4.4, 10.14, 4.89], [5.69, 5.16, 3.17], [8.95, 10.01, 2.71], [4.24, 7.17, 9.01], [2.14, 10.54, 7.51], [9.66, 9.45, 10.48], [3.31, 7.68, 4.28]], "Zn": [[5.13, 8.41, 4.09], [7.71, 3.47, 4.78], [5.64, 0.32, 6.44], [5.46, 5.42, 5.54], [2.15, 5.89, 0.63], [4.38, 0.63, 1.2], [4.67, 5.91, 1.75], [10.6, 7.4, 6.41], [7.94, 5.75, 0.74], [8.62, 0.93, 6.62], [7.42, 2.95, 0.51], [3.44, 8.47, 10.3], [9.51, 8.33, 1.49], [7.22, 6.4, 3.62], [7.9, 5.98, 6.8], [9.06, 0.31, 0.92], [2.7, 6.15, 8.22], [0.32, 2.5, 8.6], [6.19, 8.36, 0.84], [7.64, 8.62, 5.78], [3.28, 3.18, 9.97], [3.66, 0.55, 8.53], [5.48, 3.3, 3.41], [1.57, 0.77, 0.85], [5.78, 8.15, 8.3]]}}, "density": {"method": "The volume that VASP's r²SCAN+rVV10 gave after the learned potential's quench.", "known_error": "It was 4% from the measured density (root mean square) in 45 oxide glasses and dense films.", "g_per_cm3": 5.91}, "thermal_conductivity": {"method": "Calculated by the harmonic theory of Allen and Feldman, in r²SCAN+rVV10 without spin, by our plane-wave PAW DFT code. That relaxed the cell's atoms again at its volume, to 0.003 eV/Å, and found its force constants by perturbation theory, at 500 eV and Γ. They were interpolated to 4×4×4 wavevectors, with the long-ranged forces of the Born charges. A mode's diffusivity sums its couplings to the others by the heat flux, and we gave that sum's delta function a Gaussian's standard deviation of 0.99 meV, which is four spacings of the lower half of the modes. The modes have Bose–Einstein statistics, and the structure is frozen at every temperature. Anharmonicity, the long free paths of sound waves, any electrons' heat and a film's interfaces are left out.", "known_error": "It usually reads low, and it failed its check on films. For about 55 bulk oxide glasses at room temperature, it gave a median 0.8 of the measured value, and 0.65 to 1.1 for eight in ten. About a quarter of those were measured as diffusivities, which we multiplied by our own heat capacities. For 19 oxide and nitride films the median was 0.8 too, but that range was 0.5 to 1.6, and it predicted the changes between one laboratory's films no better than assuming none. In–Zn and In–Ga–Zn oxides read 0.45 to 0.75, and no oxide of Hf or Zr could be checked. Other temperatures are nearly unchecked, and the cold values can be much lower still, as Si₃N₄'s was at 100 K.", "cautions": ["Some of these results are doubtful; see the notes after them."], "at_300_k_w_per_m_k": 0.748, "along_x_y_and_z_at_300_k_w_per_m_k": [0.737, 0.773, 0.734], "by_temperature_w_per_m_k": {"100 K": 0.448, "150 K": 0.574, "200 K": 0.656, "250 K": 0.711, "300 K": 0.748, "400 K": 0.792, "500 K": 0.815, "600 K": 0.829}, "notes_on_the_results": {"cautions": ["In this cell, the Bragg reflections are near or over our limit for a glass, so there may be some crystalline order."]}}, "dielectric_response": {"method": "Perturbation theory in r²SCAN+rVV10 by our DFT code, on a shifted 2×2×2 mesh, with the ions' part from the harmonic modes at Γ. One soft mode can dominate that part in a cell.", "known_error": "These weren't themselves checked against measurements. In 356 oxide cells both constants were a median 2% above those of a method in VASP, whose static constant erred by about 25% against measured oxides. That one was 1.6 to 1.8 times too high for five of nine films with much La or Zr, and only 0.4 to 0.6 of the four highest measured constants, those of Nb₂O₅, SrTa₂O₆, LaLuO₃ and a bismuth borate.", "electronic_dielectric_constant": 4.27, "static_dielectric_constant": 14.0, "mean_born_charges_e": {"Ga": 2.89, "In": 3.2, "O": -2.08, "Zn": 2.1}}, "run_times": ["r²SCAN+rVV10 relaxation, perturbation theory with a field and Allen–Feldman sums in our DFT code (95 atoms): 589 s on 16 vCPUs (AMD EPYC)."]}